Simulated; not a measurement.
{"formula": "BaTh(PO4)2", "space_group": "C2/c", "property": "refractive index and optical absorption", "method": {"name": "r²SCAN by independent particles, moved to HSE06's gap, without excitons, local fields, phonons or spin–orbit coupling", "program": "dft", "known_error": "In our tests on 54 crystals with direct gaps over 1.2 eV, it missed the refractive index measured below the gap by 3% on average, while Abbe numbers were about a quarter too high, and absorption near the edge was often only half the measured."}, "notes": ["The onsets share the error of HSE06's gap. In our tests on 19 crystals other than halides to which it gave over 6 eV, HSE06 missed the measured gap, mostly an edge of absorption, by 0.65 eV on average, and was usually too narrow.", "Coordinates of k are in the reciprocal axes of the conventional cell.", "The remaining notes are on the crystal's structure and ground state.", "The gap in r²SCAN is typically 20 to 30% too narrow, by our tests.", "With spin–orbit coupling a gap in r²SCAN is usually too narrow, so it needn't be nearer the real one than the gap without."], "values": {"refractive_index_at_long_wavelengths": 1.73, "electronic_permittivity": 3.0, "refractive_index_at_589_nm": 1.75, "refractive_index_at_589_nm_by_polarisation": {"at 25° from a": 1.73, "at 13° from c": 1.75, "along b": 1.76}, "birefringence_at_long_wavelengths": 0.028, "birefringence_at_589_nm": 0.03, "abbe_number": 73, "onset_of_direct_absorption_at_1_per_μm_eV": 7.57, "onset_above_band_gap_eV": 0.08, "onset_of_direct_absorption_at_10_per_μm_eV": 7.72, "direct_absorption_at_589_nm_per_μm": 0, "efficiency_of_an_ideal_solar_cell_0.5_μm_thick_by_direct_absorption_percent": 0.0}, "structure": {"cell": {"a": 12.769, "b": 5.453, "c": 9.544, "beta": 101.76}, "sites": [["Ba", "4c", 0.25, 0.25, 0], ["Th", "4e", 0, 0.1774, 0.25], ["P", "8f", 0.0919, 0.2654, 0.6089], ["O", "8f", 0.0267, 0.1905, 0.9116], ["O", "8f", 0.1112, 0.4819, 0.1801], ["O", "8f", 0.1274, 0.2775, 0.4641], ["O", "8f", 0.1537, 0.0603, 0.7034]], "relaxed_in": "r²SCAN", "starting_structure": "a calculated one from the Materials Project"}, "ground_state": {"method": "r²SCAN", "program": "dft", "energy_above_hull_meV_per_atom": 0, "magnetic_order": "none"}, "notes_on_the_results": {"notes": ["Every transition is moved up by 1.66 eV, which makes the least direct gap 7.50 eV, as in HSE06. That is also its band gap.", "The transition across r²SCAN's least direct gap, at the zone-boundary point k = (1, 0, 0), is weak: its Kane energy 2|p|²/m is 0.02 eV, as a mean over polarisations. The first transition at that point whose mean Kane energy is 1 eV or more lies 2.12 eV higher.", "The polarisations' onsets lie close together: their spread, from where one reaches 1 per μm to where all do, is 0.08 eV.", "Up to 14 eV, the mean ε₂, smoothed, has peaks of 1.8 at 8.1 eV, 3.7 at 10.9 eV and 3.6 at 12.8 eV."]}, "run_times": {"this_property": ["HSE06 single point with band energies (24 atoms, 24 k-points, bands at 3 k-points): 30 s on 16 vCPUs (AMD EPYC).", "r²SCAN single point with independent-particle optics, 2 runs (24 atoms, 60 k-points): 33 s (1 k-point for the optics, 83 empty bands) and 18 min (110 empty bands) on 4 vCPUs (AMD EPYC).", "Together these used 81 vCPU-minutes."]}}